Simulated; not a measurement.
{"formula": "CeTi2O6", "space_group": "C2/c", "property": "Seebeck coefficient against doping and temperature", "of": {"carriers": "holes"}, "method": {"name": "Boltzmann equation at a constant relaxation time, on r²SCAN's bands with spin–orbit coupling", "program": "The DFT code and BoltzTraP2 26.3.1", "known_error": "In our only tests with gaps over 1 eV in r²SCAN, on three oxides and TiCoSb, whose gaps reach 2.2 eV, it fell short of all 14 measured coefficients, typically by a third."}, "notes": ["BoltzTraP2 interpolated the bands from 159 k-points that symmetry leaves distinct, and misses further points near the edges by about 2 meV.", "Each mass is that of one parabolic band with as many holes and the same conductivity or Seebeck coefficient.", "The values without an axis are for grains of all orientations side by side. In so low a symmetry the axes are the conductivity's principal ones, which are found anew at each doping and temperature.", "While one sign of carrier conducts, the coefficient depends on how the relaxation time changes with energy, and not on its length. The second set of values has scattering in proportion to the density of states, which in doped crystals missed measurements by more, nearly always falling short, and sometimes had the wrong sign.", "Doping only moves the Fermi level in the static crystal's bands, which is crude at 10²¹ per cm³. Phonon drag and polarons are left out, and whether the crystal can be so doped or so heated isn't calculated.", "The remaining notes are on the crystal's structure and ground state.", "A real form can lie above another if it is made at high pressure or temperature. DFT can also misrank two forms, as r²SCAN puts rutile above anatase, and hcp Co above bcc.", "The gap in r²SCAN is typically 20 to 30% too narrow, by our tests."], "caution": "Some of these results are doubtful; see the notes after them.", "values": {"net_doping_per_cm3": [1e+18, 1e+19, 1e+20, 1e+21], "seebeck_coefficient_microvolt_per_K": {"300 K": [722, 524, 328, 152], "600 K": [813, 615, 417, 224], "900 K": [854, 657, 459, 263]}, "seebeck_coefficient_with_scattering_by_density_of_states_microvolt_per_K": {"300 K": [637, 440, 247, 92], "600 K": [750, 552, 355, 170], "900 K": [805, 608, 410, 217]}, "seebeck_coefficient_by_axis_microvolt_per_K": {"best conducting": {"300 K": [719, 521, 326, 149], "600 K": [806, 608, 410, 217], "900 K": [848, 651, 453, 257]}, "second": {"300 K": [741, 543, 348, 169], "600 K": [823, 625, 427, 231], "900 K": [857, 660, 461, 263]}, "third": {"300 K": [709, 511, 315, 139], "600 K": [816, 618, 420, 231], "900 K": [864, 667, 469, 274]}}, "conductivity_over_relaxation_time_1e18_per_ohm_m_s": {"300 K": [0.0075, 0.074, 0.73, 6.2], "600 K": [0.0052, 0.052, 0.52, 4.8], "900 K": [0.0041, 0.04, 0.4, 3.8]}, "conductivity_over_relaxation_time_by_axis_1e18_per_ohm_m_s": {"best conducting": {"300 K": [0.012, 0.12, 1.1, 9.6], "600 K": [0.0078, 0.078, 0.78, 7.2], "900 K": [0.0059, 0.059, 0.58, 5.5]}, "second": {"300 K": [0.0054, 0.054, 0.53, 4.9], "600 K": [0.0043, 0.043, 0.43, 4.1], "900 K": [0.0034, 0.034, 0.34, 3.3]}, "third": {"300 K": [0.0053, 0.053, 0.52, 4.1], "600 K": [0.0035, 0.035, 0.35, 3.2], "900 K": [0.0029, 0.028, 0.28, 2.7]}}, "undoped_seebeck_coefficient_microvolt_per_K": {"900 K": 1021}, "undoped_seebeck_coefficient_with_scattering_by_density_of_states_microvolt_per_K": {"900 K": 997}, "undoped_seebeck_coefficient_by_axis_microvolt_per_K": {"best conducting": {"900 K": 1023}, "second": {"900 K": 1013}, "third": {"900 K": 1024}}, "undoped_conductivity_over_relaxation_time_1e18_per_ohm_m_s": {"900 K": 0.00041}, "undoped_conductivity_over_relaxation_time_by_axis_1e18_per_ohm_m_s": {"best conducting": {"900 K": 0.0006}, "second": {"900 K": 0.00035}, "third": {"900 K": 0.00029}}, "undoped_carriers_of_each_sign_per_cm3": {"900 K": 1e+17}, "fermi_level_below_the_valence_band_top_eV": {"300 K": [-0.15, -0.09, -0.03, 0.04], "600 K": [-0.37, -0.25, -0.13, 0.0], "900 K": [-0.61, -0.43, -0.26, -0.07]}, "conductivity_mass_in_electron_masses": {"300 K": [3.8, 3.8, 3.9, 4.5], "600 K": [5.4, 5.4, 5.4, 5.8], "900 K": [7.0, 7.0, 7.0, 7.3]}, "seebeck_mass_in_electron_masses": {"300 K": [5.9, 5.9, 5.9, 6.2], "600 K": [5.9, 5.9, 5.9, 5.9], "900 K": [5.5, 5.5, 5.5, 5.4]}, "highest_power_factor_over_relaxation_time_1e10_W_per_m_K2_s": {"300 K": 14, "600 K": 24, "900 K": 26}, "doping_at_that_power_factor_per_cm3": {"300 K": 9e+20, "600 K": 1e+21, "900 K": 1e+21}, "seebeck_coefficient_at_that_power_factor_microvolt_per_K": {"300 K": 160, "600 K": 224, "900 K": 263}, "gap_of_these_bands_eV": 1.72}, "structure": {"cell": {"a": 10.556, "b": 8.559, "c": 5.164, "beta": 114.81}, "sites": [["Ce", "4e", 0, 0.1873, 0.25], ["Ti", "8f", 0.2283, 0.4188, 0.9386], ["O", "8f", 0.1358, 0.4112, 0.5344], ["O", "8f", 0.1376, 0.0469, 0.6439], ["O", "8f", 0.1389, 0.2548, 0.04]], "relaxed_in": "r²SCAN", "starting_structure": "a calculated one from the Materials Project"}, "ground_state": {"method": "r²SCAN", "program": "dft", "energy_above_hull_meV_per_atom": 40, "magnetic_order": "none"}, "notes_on_the_results": {"notes": ["The bands have a gap of 1.72 eV, against a gap of 1.83 eV without spin–orbit coupling. r²SCAN puts empty f bands too low and filled ones too high, so these results would be unreliable if the narrow f bands of Ce lay near a band edge, which this calculation doesn't tell.", "Within 0.3 eV of their top, the valence bands have maxima at a point near k = (0.47, 0, −0.02) (2 valleys), at Γ (one valley, shared by 2 bands, 0.10 eV lower), at a point near k = (0.12, 0.82, −0.02) (2 valleys, 0.12 eV lower) and at a point near k = (0.23, 0.63, −0.35) (4 valleys, 0.28 eV lower). Here k is in the reciprocal axes of the conventional cell. Valleys with a barrier of under 15 meV between them count as one.", "The undoped values hang on the gap, and the coefficient above all on the assumption that electrons and holes have the same relaxation time. At 900 K the coefficient can be tens of μV/K off, since the sums count no state over 18 kT from the Fermi level. At 300 and 600 K the gap is too wide for the sums to give them.", "The highest power factor is sought among the dopings of 10¹⁷ to 10²¹ per cm³ that give the coefficient the carriers' own sign, and leave the Fermi level within 0.5 eV of the gap. At 600 and 900 K it is still rising at one of those limits.", "The remaining notes are on the crystal's structure and ground state.", "Another structure of this formula, one from the Materials Project in space group C2/m, lies 35 meV per atom below the crystal."]}, "run_times": {"this_property": ["r²SCAN+SOC single point with band energies, 2 runs (18 atoms, 45 k-points): 25 s (bands at 56 k-points) and 51 s (bands at 143 k-points) on 16 vCPUs (AMD EPYC).", "BoltzTraP2, band interpolation and Boltzmann transport (18 atoms, 28 bands, 159 irreducible k-points): 7 s on 4 vCPUs (Intel Xeon).", "BoltzTraP2, band interpolation and search for valleys (18 atoms, 28 bands, 159 irreducible k-points): 2 s on 4 vCPUs (Intel Xeon).", "Together these used 21 vCPU-minutes."]}}